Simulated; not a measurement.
{"film": "amorphous In–Ga oxide (In:Ga = 3:1)", "defect": "one N in place of an O", "series": "N atoms in place of O in amorphous In–Ga oxide (In:Ga = 3:1), from site to site", "method": "Plane-wave PAW DFT in our DFT code, at the one k-point (¼, ¼, ¼) and at the film's own fixed lattice. r²SCAN found the structures, with the middle of a smooth cutoff at 330 eV in the searches and then at 540 eV. HSE06, DD-PBE0 and HISS are single points at those structures, at 510 eV. DD-PBE0 has 1/ε∞ = 0.255 of exact exchange, by the film's calculated ε∞, and HISS is a double range-separated hybrid. An even number of electrons was relaxed without spin, and then tested for a lower magnetic state in r²SCAN, but not in the hybrids. \"HSE06, relaxed\" is no single point, but has each structure converged again in HSE06. At each charge DFT relaxed starting structures about the site. Where a first round of those gave a form of the wanted sort, with an even number of electrons, a learned potential proposed more. The lowest form of that sort was taken, which needn't be the lowest in the cell. Where hops were searched, it then settled, step by step, into any lower minimum that it reaches with its charge kept, either over less than 0.2 eV or, if that minimum is no hop away, by a way no higher than its lowest hop. The film wasn't annealed about it. At −1 it's the ion N³⁻ at the chosen O's site, or within 2.5 Å of it. At 0 that N has one hole, and at +1 it's bonded to a neighbouring O, wherever the two then lie. A lone N with two holes, or one that is bonded to several O, wasn't searched. A single hole counts as trapped if two atoms have at least 0.45 of its spin in r²SCAN, by Hirshfeld's moments. r²SCAN tends to spread a hole, and to distort the film too little about it. It may find none where a hybrid would, and the hybrids' single points may bind one too weakly. That, or a missed form, would make the correlation energy U too low. A formation energy has the Fermi level at the same method's conduction edge, counts N from ½N₂ and O from ½O₂ at rest, and has Kumagai and Oba's correction for a charge's images. A level (q/q′) is the Fermi level at which those charges' lowest forms tie. Unless they say otherwise, levels are counted from the same method's conduction edge in the perfect cell, with its atoms at rest, so a positive one is in the band. The valence edge is that cell's highest filled level, and a level under it means that the holes would rather be in the band. Two charges' forms may lie at different places, and what is calculated from both then includes the energy of that move. The edges are from a 2×2×2 mesh through Γ. Electrons that spread over more than a quarter of the atoms are the band's, and give no value. Atoms' charges and spins, lengths and harmonic wavenumbers are r²SCAN's, the last with all but the defect's own atoms held. A free energy adds the ideal gases, those atoms' modes and an O₂'s spin states, less the chosen O's three modes for each O of the film that those atoms include or replace, and no other change in the film's vibrations or edges. To see whether the glass itself had relaxed, each of r²SCAN's forms was undone and relaxed, which can miss a gain. A form one hop away wasn't, and may include one. It's the end of a hop that was recorded, and others may end lower. In, Ga and Zn count as bonded to O, F or N within 2.65, 2.35 and 2.5 Å, and to Cl within 0.35 more. Two anions are bonded within 2.1 Å, or 2.3 with Cl. A metal's count of O leaves out an added O₂. Its bond to O is broken or made if it passes that length by 0.15 Å on both sides. Coordinates are in Å from the middle of the defect's anions, or from the O that has most of a lone hole, as are a form's distances to the chosen site and to other forms. The film's change leaves out any atom that is added or taken out, with its bonds.", "film's_making": "The film is modelled by 8 cubic, periodic and stoichiometric cells of 180 atoms, with no surface and no hydrogen of their own. A learned potential cooled each from a melt, at 10 K/ps from 1,900 to 700 K, at no pressure. r²SCAN relaxed the cells to zero pressure, though a cube keeps a shear stress of about 1 GPa, and aged them: it put a vacancy (neutral, and +2) or a proton at each O, or a hydride beside each metal atom, relaxed, undid that and relaxed again, and kept any form that was over 0.04 eV lower with no O–O or metal–metal bond. A wider search can still find lower ones. A sputtered or ALD film isn't made so, and its structure may differ.", "known_errors": "At 30 sites of ten such defects in three compositions, r²SCAN's search was repeated with up to twice the starts and other random shakes. Of their 55 forms, 51 kept their energy within 0.05 eV. The other four differed by 0.3 to 0.5 eV (20 to 35% of r²SCAN's mean gap), two each way, so a search can miss a lower form. In cells four times as large, relaxed again in r²SCAN at the lower cutoff and with no new search, 55 formation energies moved by 0.13 eV, and 39 levels by 0.12 (root mean squares; both about 9% of that gap). Those of charged added O, of two holes and of two trapped electrons moved by up to 0.5. At the same structures, 16 r²SCAN levels differed in VASP by 0.04 eV, and 47 formation energies by 0.08 (root mean squares; 3 and 6% of that gap). From each method's conduction edge, 27 two-electron levels of added O, and of N, F or Cl in an O's place, lay on average 0.60 eV higher in r²SCAN than in the RPA with G₀W₀'s edge, and 0.42 higher in HSE06 (20 and 14% of G₀W₀'s gap). DD-PBE0's and HISS's differed from the RPA's by 2 and 4% of it (root mean squares).", "lab_check": "No energy or level of this defect in an amorphous film was compared with a measurement, so those and their trends with composition are unchecked. In crystals, the enthalpies of making Zn₃N₂, GaN and InN from their metals' oxides and N₂, with O₂ given off, were compared with measured ones, at 298 K and with r²SCAN's harmonic modes. HSE06's were 8% too low (0.39 eV for each N; a root mean square), which misses our bar of 0.2 eV, DD-PBE0's 8%, r²SCAN's 6% and HISS's 3%. HSE06's changes between metals were off by 22% of the measured changes, within our bar of 50%. In crystalline ZnO, the (0/−1) level's depth under the conduction edge was compared with a measured optical threshold. HSE06's was 45% too shallow (0.95 eV), which misses our bar of 0.3 eV, r²SCAN's 72%, DD-PBE0's 30% and HISS's 27%, though a threshold can overstate a level's depth. There HSE06 puts most of the neutral form's hole on N, as is observed. The level's change between oxides is unchecked. HSE06's gap of amorphous InGaZnO₄ is 21% under measured ones, and DD-PBE0's and HISS's are 8 to 9% over.", "cell": {"atoms": "In54 Ga18 O108", "side_Å": 13.36, "film's_density_g/cm³": 6.51}, "site": "cell 2, site 144 (In3Ga), an O that was chosen at random, apart from its cell's others", "that_O_in_the_perfect_film": {"its_metals_(and_how_many_O_each_has)": "Ga at 1.91 Å (4 O), In at 2.20 Å (6 O), In at 2.21 Å (6 O), In at 2.33 Å (6 O)", "Bader_charge_e": -1.32, "electron's_potential_energy_over_the_mean_at_O_eV": -0.38, "atoms_within_3.5_Å_of_it_xyz": "O 0.00 0.00 0.00; Ga 1.25 0.94 -1.11; In -1.27 -1.71 -0.56; In 1.64 -1.25 0.80; In -0.84 2.04 0.77; O 2.73 0.41 -0.12; O 0.89 2.65 -0.59; O 0.25 -2.78 0.86; O -1.66 2.14 -1.16; O -2.28 -1.53 1.53; O 1.14 0.65 -2.86; O 2.23 -1.84 -1.35; O 0.41 2.03 2.43; O -2.95 -0.51 -1.21; O 0.67 -0.93 3.07; O -0.69 -2.08 -2.63"}, "cell's_gap_eV": {"r²SCAN": 1.31, "HSE06": 2.28, "DD-PBE0": 3.02, "HISS": 3.21, "HSE06, relaxed": 2.39}, "calculated_static_permittivity_in_the_correction": 15.0, "charges": [{"charge": "+1", "starting_structures": "42", "it_is": "N bonded to an O", "bonds": ["O–N at 1.447 Å"], "its_anions": [{"atom": "O", "its_metals_(and_how_many_O_each_has)": "In at 2.09 Å (6 O)", "Bader_charge_e": -0.85}, {"atom": "N", "its_metals_(and_how_many_O_each_has)": "Ga at 1.96 Å (3 O), In at 2.12 Å (4 O), In at 2.18 Å (4 O)", "Bader_charge_e": -0.88}], "from_the_chosen_site_Å": 0.7, "film's_change": {"furthest_move": "O by 3.15 Å", "move_over_0.5_Å": "4 O", "bonds_broken": "5 In–O and 2 Ga–O", "bonds_made": "3 In–O"}, "atoms_within_3.5_Å_xyz": "O -0.32 0.33 0.56; N 0.32 -0.33 -0.56; Ga 1.42 0.92 -1.57; In -1.18 -1.56 -1.42; In -0.63 2.39 0.32; In 2.06 -1.43 0.15; O -2.16 -1.47 0.86; O 1.07 -0.77 2.56; In -0.54 -2.03 2.08; O -1.33 2.15 -1.72; O 1.15 2.68 -1.11; O 3.01 0.41 -0.70; Ga 0.40 0.93 3.03; O 0.56 2.48 2.06; O 0.93 -3.06 0.86; In -2.92 0.25 1.71; O -2.83 -0.35 -1.89", "its_own_atoms'_wavenumbers_cm⁻¹": [905, 662, 530, 462, 306, 269], "highest_filled_Kohn–Sham_level,_where_it's_over_the_valence_edge_and_lies_at_the_defect,_from_the_conduction_edge_eV": {"r²SCAN": -0.63, "HSE06": -1.54, "DD-PBE0": -2.28, "HISS": -2.4, "HSE06, relaxed": -1.55}, "formation_energy_eV": {"r²SCAN": 5.18, "HSE06": 4.96, "DD-PBE0": 5.29, "HISS": 5.31, "HSE06, relaxed": 5.03}, "of_which_the_images'_correction_in_r²SCAN_eV": 0.06, "to_add_for_a_free_energy_eV": {"against": "1 bar of N₂ and 0.2 bar of O₂", "100 °C": -0.04}}, {"charge": "0", "starting_structures": "8, of which 2 shared their charge with a band, or had no bond to hold it", "its_anions": [{"atom": "N", "its_metals_(and_how_many_O_each_has)": "Ga at 1.95 Å (3 O), In at 2.19 Å (5 O), In at 2.28 Å (5 O), In at 2.44 Å (5 O)", "Bader_charge_e": -1.22, "spin": 0.69}], "atoms_with_at_least_0.1_of_the_hole's_spin": [{"atom": "N", "its_metals_(and_how_many_O_each_has)": "Ga at 1.95 Å (3 O), In at 2.19 Å (5 O), In at 2.28 Å (5 O), In at 2.44 Å (5 O)", "Bader_charge_e": -1.22, "spin": 0.69, "is_the_defect's_own_atom": true}], "from_the_chosen_site_Å": 0.15, "film's_change": {"furthest_move": "In by 0.12 Å"}, "atoms_within_3.5_Å_xyz": "N 0.00 0.00 0.00; Ga 1.35 0.90 -1.07; In -1.17 -1.77 -0.54; In -0.72 2.00 0.82; In 1.86 -1.38 0.77; O -1.47 2.03 -1.16; O 2.84 0.34 -0.07; O 1.05 2.64 -0.58; O 0.46 -2.87 0.92; O -2.16 -1.61 1.57; O -2.86 -0.56 -1.19; O 1.32 0.61 -2.83; O 0.54 2.03 2.49; O 0.82 -0.96 3.08; O 2.40 -1.91 -1.33; O -0.55 -2.15 -2.61", "formation_energy_eV": {"r²SCAN": 4.92, "HSE06": 4.99, "DD-PBE0": 5.0, "HISS": 5.12, "HSE06, relaxed": 4.97}}, {"charge": "−1", "starting_structures": "21", "it_is": "a nitride ion", "its_anions": [{"atom": "N", "its_metals_(and_how_many_O_each_has)": "Ga at 1.92 Å (3 O), In at 2.12 Å (4 O), In at 2.14 Å (5 O), In at 2.21 Å (5 O)", "Bader_charge_e": -1.57}], "from_the_chosen_site_Å": 0.05, "film's_change": {"furthest_move": "O by 0.39 Å", "bonds_broken": "1 In–O"}, "atoms_within_3.5_Å_xyz": "N 0.00 0.00 0.00; Ga 1.23 0.94 -1.13; In -1.35 -1.50 -0.65; In 1.62 -1.19 0.75; In -0.81 1.92 0.74; O 2.81 0.48 -0.21; O 0.90 2.69 -0.63; O -1.73 2.24 -1.15; O -2.24 -1.51 1.53; O 0.54 -2.91 1.06; O 2.24 -1.80 -1.40; O 1.21 0.72 -2.92; O 0.38 2.11 2.46; O -3.07 -0.39 -1.25; O 0.65 -0.88 3.17; O -0.70 -2.01 -2.68", "its_own_atoms'_wavenumbers_cm⁻¹": [664, 577, 454], "highest_filled_Kohn–Sham_level,_where_it's_over_the_valence_edge_and_lies_at_the_defect,_from_the_conduction_edge_eV": {"HSE06": -2.03, "DD-PBE0": -2.75, "HISS": -2.86, "HSE06, relaxed": -2.12}, "formation_energy_eV": {"r²SCAN": 3.98, "HSE06": 3.7, "DD-PBE0": 3.39, "HISS": 3.43, "HSE06, relaxed": 3.65}, "of_which_the_images'_correction_in_r²SCAN_eV": 0.1, "to_add_for_a_free_energy_eV": {"against": "1 bar of N₂ and 0.2 bar of O₂", "100 °C": -0.04}}], "between_the_charges'_forms_in_r²SCAN_Å": {"+1 and 0": 0.7, "+1 and −1": 0.7, "0 and −1": 0.2}, "levels_from_the_conduction_edge_eV": {"(+1/−1)": {"r²SCAN": -0.6, "HSE06": -0.63, "DD-PBE0": -0.95, "HISS": -0.94, "HSE06, relaxed": -0.69}, "(+1/0)": {"r²SCAN": -0.26, "HSE06": 0.03, "DD-PBE0": -0.29, "HISS": -0.2, "HSE06, relaxed": -0.06}, "(0/−1)": {"r²SCAN": -0.94, "HSE06": -1.29, "DD-PBE0": -1.62, "HISS": -1.68, "HSE06, relaxed": -1.32}}, "those_levels_over_the_valence_edge_eV": {"(+1/−1)": {"r²SCAN": 0.71, "HSE06": 1.65, "DD-PBE0": 2.06, "HISS": 2.27, "HSE06, relaxed": 1.7}, "(+1/0)": {"r²SCAN": 1.05, "HSE06": 2.31, "DD-PBE0": 2.73, "HISS": 3.02, "HSE06, relaxed": 2.33}, "(0/−1)": {"r²SCAN": 0.37, "HSE06": 0.98, "DD-PBE0": 1.4, "HISS": 1.53, "HSE06, relaxed": 1.07}}, "correlation_energy_U,_the_second_electron's_level_less_the_first's_eV": {"r²SCAN": -0.68, "HSE06": -1.33, "DD-PBE0": -1.33, "HISS": -1.49, "HSE06, relaxed": -1.26}, "stablest_of_these_charges_at_the_conduction_edge,_before_any_hop": {"r²SCAN": "−1", "HSE06": "−1", "DD-PBE0": "−1", "HISS": "−1", "HSE06, relaxed": "−1"}, "those_methods_agree_on_it": true, "formation_energy_of_this_site's_bare_vacancy,_before_any_settling_elsewhere,_by_charge_eV": {"+2": {"r²SCAN": 2.73, "HSE06": 2.9, "DD-PBE0": 3.58, "HISS": 4.13, "HSE06, relaxed": 3.06}, "0": {"r²SCAN": 3.86, "HSE06": 3.86, "DD-PBE0": 3.91, "HISS": 4.63, "HSE06, relaxed": 3.86}}, "energy_of_filling_it_from_½N₂,_with_electrons_at_the_conduction_edge_eV": {"from charge 0 to −1": {"r²SCAN": 0.12, "HSE06": -0.16, "DD-PBE0": -0.52, "HISS": -1.2, "HSE06, relaxed": -0.21}, "from charge +2 to −1": {"r²SCAN": 1.25, "HSE06": 0.79, "DD-PBE0": -0.19, "HISS": -0.7, "HSE06, relaxed": 0.59}}, "note_on_the_runs": "A run of rough relaxations has up to four, with the time of all and the steps of the longest.", "run_times": ["rough r²SCAN relaxations of a search, in our DFT code, 35 runs (180 atoms): 81 to 1,546 s each on 4 vCPUs (AMD EPYC, Intel Xeon).", "relaxations with a learned potential, and not DFT, 2 runs (180 atoms): 7 to 10 s each on one shared H100.", "r²SCAN relaxation and single point, in our DFT code, 4 runs (180 atoms): 226 to 1,873 s each on 8 vCPUs (AMD EPYC, Intel Xeon).", "single points in HSE06, DD-PBE0, HISS, with the search for lower states, in our DFT code, 3 runs (180 atoms): 42 to 170 s each on one H100.", "HSE06 relaxation and single point, in our DFT code, 3 runs (180 atoms): 31 to 56 s each on one H100.", "r²SCAN force constants by finite differences, in our DFT code, 3 runs (180 atoms): 202 to 742 s each on 8 vCPUs (AMD EPYC, Intel Xeon).", "the molecule N₂ in each method, with its modes, in our DFT code (2 atoms): 208 s on 8 vCPUs (AMD EPYC 9755).", "the molecule O₂ in each method, in our DFT code (2 atoms): 43 s on one H200.", "rough r²SCAN relaxations of a search, in our DFT code (180 atoms): 44 s on 8 vCPUs (AMD EPYC).", "single points in HSE06, DD-PBE0, HISS, with the search for lower states, in our DFT code (180 atoms): 1,654 s on 16 vCPUs (Intel Xeon).", "HSE06 relaxation and single point, in our DFT code (180 atoms): 451 s on 16 vCPUs (AMD EPYC).", "single points in r²SCAN, HSE06, DD-PBE0, HISS, with the search for lower states, in our DFT code (180 atoms): 11,593 s on 32 vCPUs (Intel Xeon).", "single points in HSE06, with the search for lower states, in our DFT code (180 atoms): 43 s on one H100."]}